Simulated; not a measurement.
{"formula": "CuAl2O4", "space_group": "Fd-3m", "property": "optical response and colour of a metal", "method": {"name": "r²SCAN", "program": "dft", "known_error": "In our tests on 21 metals, its reflectance near 633 nm missed the measured one by 4 percentage points in the median, but by 19 to 28 in copper, TiN and AuAl₂, and in an earlier test by 38 in VN."}, "notes": ["The spectrum is that of independent particles, without local fields or spin–orbit coupling. The free electrons' damping isn't calculated, but taken as 0.1 eV. The transitions between bands are smeared by 0.1 eV, and their lifetimes, which would smooth peaks and dips, are left out.", "A reflectance is a flat surface's at normal incidence, and the colour is that of its mirror reflection in daylight. They and ε are means over polarisations. The film is free-standing and has that mean ε, and the sunlight is AM1.5G. The sphere is far smaller than the wavelength, and a value for a range is a mean over photon energy.", "These are the figures of the magnetic order that is given, and can change much with that order. The plasma energy and colour can be far off if the moments are false. Its magnetic order, with its orbitals, has less symmetry than the structure, and so adds to any difference between polarisations. Domains, or warmth, would average that part out.", "The remaining notes are on the crystal's structure and ground state.", "A real form can lie above another if it is made at high pressure or temperature. DFT can also misrank two forms, as r²SCAN puts rutile above anatase, and hcp Co above bcc.", "Without a U, r²SCAN can turn an insulating oxide or halide with moments into a metal.", "r²SCAN can give a metal moments that are too large, or that the real one lacks, and can choose the wrong order."], "caution": "Some of these results are doubtful; see the notes after them.", "values": {"unscreened_plasma_energy_of_free_electrons_eV": null, "lowest_plasmon_eV": null, "interband_onset_eV": null, "reflectance_percent": {"450 nm": 12, "550 nm": 9, "633 nm": 9, "650 nm": 8}, "permittivity_at_633_nm": {"ε1": 3.3, "ε2": 0.59}, "interband_ε2": {"0.5 eV": 3.0, "0.75 eV": 3.5, "1 eV": 3.3, "1.25 eV": 2.9, "1.5 eV": 0.37, "2 eV": 0.64, "3 eV": 1.6, "5 eV": 0.48}, "colour_CIELAB": {"L*": 36, "a*": 5, "b*": -8, "C*": 10}, "sunlight_absorbed_by_an_opaque_piece_percent": 88, "daylight_through_a_10_nm_film_percent": 92, "width_of_hyperbolic_range_eV": null, "absorption_of_a_small_sphere_in_water_um2_per_um3": {"400 to 700 nm": 3.3, "700 to 1350 nm": 5.2}, "mean_interband_ε2_from_800_to_2500_nm": 2.8}, "structure": {"origin_choice": 2, "cell": {"a": 8.081}, "sites": [["Cu", "8a", 0.125, 0.125, 0.125], ["Al", "16d", 0.5, 0.5, 0.5], ["O", "32e", 0.2643, 0.2643, 0.2643]], "relaxed_in": "r²SCAN", "starting_structure": "a calculated one from the Materials Project"}, "ground_state": {"method": "r²SCAN", "program": "dft", "energy_above_hull_meV_per_atom": 74, "magnetic_order": "antiferromagnetic", "kind_of_order_is_decided_in_this_method": false}, "notes_on_the_results": {"notes": ["In this method it is a semimetal, whose few free carriers depend on how the Fermi level is smeared. Their plasma energy comes out about 0.3 eV, which is too rough to count as a value, and the plasmon gets none either.", "Up to 8 eV, the mean ε₂ of the transitions between bands has local peaks of 4.4 at 1.1 eV, 0.69 at 2.1 eV, 1.7 at 3.1 eV and 1.1 at 4.6 eV. It is already over 1 at 0.3 eV, the lowest energy that is looked at, so no onset is given. But it falls under 1 higher up. Counting only energies below 5 eV, it stays there longest from 1.37 eV, and that stretch ends at 2.88 eV.", "Between 0.5 and 5 eV, a small sphere of it in water absorbs with its most prominent peak at 1.35 eV, where its cross-section for each volume is 15 μm² per μm³ and ε is −2.0 + 2.8i for the polarisation that absorbs most. The sphere's plasmon needs ε₁ near −3.5 and a small ε₂.", "From 1.18 eV to 1.45 eV, ε₁ is negative for one polarisation and positive for another. But to count as hyperbolic it has to be larger in size than ε₂ in both, and no such range is 0.05 eV wide. Within that stretch it comes nearest at 1.36 eV, where ε is −1.9 + 2.5i at 55° from b and 2.6 + 0.36i at 41° from a.", "The order of its spins splits polarisations that the structure makes alike, so its contrast between polarisations and any hyperbolic range may owe something to that order, and aren't given as values.", "The remaining notes are on the crystal's structure and ground state.", "Another structure of this formula, one from the Materials Project in space group Cm, lies 8 meV per atom below the crystal.", "The magnetic order is undecided, since the lowest states are too close to rank with confidence.", "A distortion to a lower symmetry strains the crystal by up to 1.9% and shifts atoms by up to 0.05 Å, which is averaged out in the structure that is given."]}, "run_times": {"this_property": ["r²SCAN single point with independent-particle optics (14 atoms, 9×9×9 k-mesh, 46 empty bands, spin-polarised): 10 min on 16 vCPUs (AMD EPYC)."]}}